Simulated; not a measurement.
{"capacitor": "A film of polar (Pca2₁) ZrO₂ (001), 8 cation planes thick, at the polar bulk's lattice, between O-ended IrO₂(100) electrodes", "model": "It's a periodic stack at 0 K, which starts as one domain with abrupt, coherent interfaces, though the search may move their outermost anions. One slab of the electrode joins the film's top to the next image's bottom, which shorts the capacitor. The cell's area is 80.0 Å², each plane has 6 of the film's cations, and the electrodes are strained onto it. Unless a change is named, the film starts stoichiometric, with each face ending in half of a plane of O, one for each outermost cation. Polarisation is counted from the cubic fluorite's, with every O kept between its two planes of cations.", "method": "Plane-wave PAW DFT in VASP 6.6.1 at 520 eV, with 2 irreducible k-points, Gaussian smearing of 0.15 eV and no spin. For each face the learned potential PET-MAD proposed structures, from a basin-hopping search of the registry and the outermost atoms' places, at one orientation of the electrode. Where it found several low ones, they were ranked by three DFT steps each, in a film of 6 cation planes whose middle was held as in the bulk. The whole stack's atoms and its third cell vector were then relaxed in r²SCAN+rVV10, with PET-MAD proposing the steps. Every other method is a single point on that structure. A barrier is the distance from the Fermi level to the film's band edge, extrapolated to its outermost cations along the straight line of the electrostatic potential at its middle's atoms, whose slope is the field. In a polar (001) fluorite that line is fitted with a tail from each face, which falls to 31% a plane, so its field is the one that the middle would have without the faces' distortions. r²SCAN+rVV10's edges are those of a crystal that repeats the film's middle, on a Γ-centred mesh and without spin–orbit coupling. Each other method's edges are those, moved by its difference from r²SCAN+rVV10 in the bulk. r²SCAN+rVV10, PBEsol, LDA and RPBE, whose gaps are too small, are each self-consistent in the whole stack. The values with HSE06's edges keep r²SCAN+rVV10's potential and Fermi level in the stack. The polarisation is the Berry phase of the crystal that repeats the middle, and the displacement field adds the electrons' response to the film's field, by PBEsol's optical permittivity. A layer's offset is null where it lacks a fifth or more of the bulk's anions. A contact is a pair within 1.2 times the sum of its covalent radii, and isn't a bond where anions lie between two metals.", "known_errors": "These ideal interfaces miss our marks against measured ones, which are rough, oxidised and full of defects. Our 52 barriers with HSE06's edges are a mean of 0.6 eV (28%) off, counting three that we couldn't calculate as wholly wrong, and their changes between electrodes 0.47 eV (94%), with 71% of signs right. In GaN the Fermi level always came out too near the valence band, by up to 1.2 eV. In our own tests, HSE06 in the whole stack differed from its edges alone by a mean of 0.15 eV, and by up to 0.7 (25%). An electrode twice as thick moved two stacks' barriers by up to 0.07 eV (3%), and Quantum ESPRESSO matched VASP's PBEsol barriers to a mean of 0.01 eV (under 1%). The barriers' changes on switching also miss our mark. Eight are a mean of 0.7 eV (130%) from measured ones, which is worse than guessing no change. SrRuO₃'s screening length on BaTiO₃ is 2.1 and 3.4 times two measured ones. An electrode twice as thick moved two stacks' changes by 0.05 eV (14 and 10%). Faces of nearly the same energy can have very different barriers, and the search can miss a lower one. Between HfO₂, Hf₀.₅Zr₀.₅O₂ and ZrO₂ on one electrode, beyond the usual shift between those films, 30% of the barriers differed by over 0.25 eV (14% of their mean), and the worst by 2.5 eV, which can reverse the change on switching. So such a difference may come from the face that was found, and not from the film or electrode.", "numerical_checks": "The relaxation took 22 DFT points, and left a largest force of 0.027 eV/Å. A single point with spin ended with moments of up to 0.30 µB, on Ir, and an energy 0.036 eV a cell lower.", "doubts": ["Some of these results are doubtful; see the notes after them."], "the_film's_bulk": {"lattice": "stress-free", "atoms_in_its_cell": 12, "that_cell's_r²SCAN+rVV10_edges_A": [5.269, 5.059, 5.081], "angles_deg": [90.0, 90.0, 90.0], "gaps_eV": {"r²SCAN+rVV10": 4.39, "PBEsol": 3.83, "LDA": 3.79, "RPBE": 3.93, "TASK": 5.1, "HSE06": 5.53}, "the_polar_phase's_r²SCAN+rVV10_polarisation_across_the_film_uC_per_cm2": 54.3, "its_PBEsol_optical_permittivity": 5.43}, "the_electrodes": {"crystal": "rutile IrO₂", "face": "O-ended IrO₂(100)", "r²SCAN+rVV10_bulk_a_b_c_A": [4.493, 4.493, 3.176], "principal_strains_to_fit_the_film_percent": [-2.5, -4.2], "atomic_planes": 15, "atoms_in_its_first_plane": {"O": 6}}, "polarised_upwards": {"outcome": "All of its layers became tetragonal. Its middle is no longer one crystal: its layers differ, or its cells side by side do, as in domains. So no barrier or polarisation is given.", "between_the_outermost_cation_planes_A": 17.7, "r²SCAN+rVV10_cation_planes_from_the_bottom": {"height_A": [0.0, 2.48, 5.05, 7.59, 10.13, 12.67, 15.26, 17.7], "cations'_offset_above_their_layer's_anions_A": [null, 0.0, 0.02, 0.02, 0.02, 0.02, 0.06, null], "that_offset_in_the_bulk_A": [0.29, 0.29, 0.29, 0.29, 0.29, 0.29, 0.29, 0.29], "states_at_the_Fermi_level_per_eV_and_cation": [0.033, 0.0023, 0.00019, 1.6e-05, 1.4e-05, 0.00014, 0.0021, 0.036], "nearest_phase_of_each_pair_of_neighbouring_layers": ["tetragonal", "tetragonal", "tetragonal", "tetragonal", "tetragonal", "tetragonal", "tetragonal"], "cations'_mean_Bader_charge_e": [2.65, 2.68, 2.68, 2.68, 2.68, 2.68, 2.67, 2.65]}, "r²SCAN+rVV10_interfaces": {"bottom": {"outermost_cations_to_the_electrode's_first_plane_A": 1.68, "that_plane's_buckling_A": 0.33, "outermost_non-metals'_heights_beyond_those_cations_A": {"O": [0.97, 1.01, 1.04, 1.13, 1.14, 1.16]}, "contacts_from_the_film_to_the_electrode": [{"pair": "O–Ir", "per_nm2": 7.5, "shortest_and_mean_A": [1.95, 1.98]}, {"pair": "Zr–O", "per_nm2": 10.0, "shortest_and_mean_A": [2.07, 2.29]}, {"pair": "Zr–Ir", "per_nm2": 15.0, "shortest_and_mean_A": [2.77, 3.4]}], "the_film_is_reconstructed_here": "Its atoms under the outermost cations lie up to 1.0 Å from the bulk's sites.", "Bader_charge_of_the_electrode's_nearer_half_e_per_nm2": -1.2, "outermost_non-metals'_mean_Bader_charges_e": {"O": -1.13}, "search": "PET-MAD relaxed 192 structures, and DFT tried 4. In J/m² over the chosen one they had 0.01, 0.00, 0.01, 0.00 in r²SCAN+rVV10, roughly, and -0.00, 0.00, 0.00, 0.00 on PET-MAD."}, "top": {"outermost_cations_to_the_electrode's_first_plane_A": 1.69, "that_plane's_buckling_A": 0.39, "outermost_non-metals'_heights_beyond_those_cations_A": {"O": [0.88, 0.99, 1.04, 1.06, 1.13, 1.15]}, "contacts_from_the_film_to_the_electrode": [{"pair": "O–Ir", "per_nm2": 7.5, "shortest_and_mean_A": [1.95, 2.0]}, {"pair": "Zr–O", "per_nm2": 10.0, "shortest_and_mean_A": [2.04, 2.27]}, {"pair": "Zr–Ir", "per_nm2": 15.0, "shortest_and_mean_A": [2.77, 3.37]}], "the_film_is_reconstructed_here": "Its atoms under the outermost cations lie up to 1.6 Å from the bulk's sites.", "Bader_charge_of_the_electrode's_nearer_half_e_per_nm2": -1.32, "outermost_non-metals'_mean_Bader_charges_e": {"O": -1.14}, "search": "PET-MAD relaxed 192 structures, and DFT tried 4. In J/m² over the chosen one they had 0.00, 0.00, 0.01, 0.26 in r²SCAN+rVV10, roughly, and 0.00, 0.00, 0.00, 0.33 on PET-MAD."}}, "r²SCAN+rVV10_structure": {"formula": "O156Zr48Ir30", "cell_A": [[5.269, 0.0, 0.0], [0.0, 15.177, 0.0], [2.359, -0.966, 32.391]], "only_these_atoms_are_printed": "those from 0.7 Å inside the outermost cations' planes to 3.7 Å outside", "atoms_x_y_z_A": "O 2.35 14.94 -3.61; O 0.64 2.31 -3.58; O 4.00 12.39 -3.49; O 4.14 4.83 -3.47; O 2.26 7.31 -3.45; O 0.45 9.85 -3.40; Ir 0.74 0.51 -2.78; Ir 4.37 3.05 -2.64; Ir 2.45 13.22 -2.64; Ir 2.51 5.54 -2.60; Ir 0.64 8.06 -2.58; Ir 4.10 10.65 -2.55; O 4.42 1.24 -1.80; O 0.82 13.97 -1.79; O 0.86 6.25 -1.72; O 2.76 3.74 -1.71; O 2.47 11.47 -1.58; O 4.35 8.90 -1.47; O 3.54 14.06 -1.16; O 1.64 1.06 -1.14; O 0.23 3.61 -1.13; O 1.66 8.79 -1.04; O 3.56 6.17 -1.01; O 4.90 11.56 -0.97; Zr 5.20 0.09 -0.17; Zr 2.32 2.56 -0.06; Zr 5.25 5.29 -0.05; Zr 0.51 10.09 0.03; Zr 3.08 7.82 0.10; Zr 3.10 12.62 0.14; Zr 0.11 2.76 17.53; Zr 2.48 0.28 17.55; Zr 2.84 5.12 17.65; Zr 0.34 7.50 17.68; Zr 3.42 10.05 17.81; Zr 0.41 12.84 18.00; O 0.68 1.15 18.59; O 3.93 3.77 18.69; O 1.90 6.55 18.74; O 0.02 9.17 18.77; O 2.05 13.91 18.83; O 3.89 11.68 18.86; O 1.17 3.79 19.20; O 4.54 6.36 19.22; O 3.04 1.21 19.39; O 2.78 8.98 19.43; O 1.09 11.52 19.55; O 4.74 13.95 19.59; Ir 4.86 4.60 20.26; Ir 1.39 2.03 20.27; Ir 2.99 7.16 20.30; Ir 1.15 9.68 20.35; Ir 3.05 14.65 20.39; Ir 4.75 12.19 20.53; O 3.23 5.37 21.11; O 5.04 2.83 21.12; O 1.38 7.89 21.18; O 1.47 0.29 21.22; O 4.85 10.39 21.29; O 3.14 12.92 21.34"}}, "notes_on_the_results": {"doubts": ["In this stack, the film didn't keep its starting state throughout. All of its layers became tetragonal. Its middle is no longer one crystal: its layers differ, or its cells side by side do, as in domains. So no barrier or polarisation is given."]}, "run_times": ["r²SCAN+rVV10 relaxation of the film's bulk crystal in VASP (12 atoms): 608 s on 32 vCPUs (AMD EPYC).", "r²SCAN+rVV10, PBEsol, LDA, RPBE, TASK band edges of the film's bulk crystal in VASP (12 atoms): 92 s on 32 vCPUs (AMD EPYC).", "HSE06 band edges of the film's bulk crystal in VASP (12 atoms): 2,387 s on 32 vCPUs (AMD EPYC).", "r²SCAN+rVV10 Berry phases and PBEsol optical permittivity of the film's bulk crystal in VASP (12 atoms): 736 s on 32 vCPUs (AMD EPYC).", "r²SCAN+rVV10 relaxation of an electrode's bulk crystal in VASP (6 atoms): 997 s on 16 vCPUs (AMD EPYC).", "search for an interface's structure with the learned potential PET-MAD, 2 runs (162 atoms): 1,075 to 1,426 s each on 32 vCPUs (AMD EPYC).", "first relaxation of a capacitor with the learned potential PET-MAD, 8 runs (198 to 234 atoms): 18 to 30 s each on 8 vCPUs (AMD EPYC, Intel Xeon).", "r²SCAN+rVV10 relaxation of a capacitor in VASP, with steps from PET-MAD, 10 runs (198 to 234 atoms): 1,821 to 8,331 s each on 32 vCPUs (AMD EPYC, Intel Xeon).", "r²SCAN+rVV10 single point of a capacitor in VASP, with Bader charges by critic2 (234 atoms): 2,307 s on 32 vCPUs (AMD EPYC).", "PBEsol, LDA, RPBE single points of a capacitor in VASP (234 atoms): 2,292 s on 32 vCPUs (AMD EPYC).", "PBEsol single point of a capacitor in VASP (234 atoms): 2,229 s on 32 vCPUs (AMD EPYC).", "r²SCAN+rVV10 single point of a capacitor with spin in VASP (234 atoms): 3,693 s on 32 vCPUs (AMD EPYC).", "TASK single point of a capacitor in VASP (234 atoms): 1,451 s on 32 vCPUs (AMD EPYC).", "r²SCAN+rVV10 band edges and Berry phase of a crystal that repeats the film's middle in VASP (12 atoms): 60 s on 32 vCPUs (AMD EPYC)."]}